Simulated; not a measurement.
{"formula": "SrLaCuS3", "space_group": "Pnma", "property": "band gap", "method": {"name": "HSE06, without phonons or spin–orbit coupling, but for the values that name the coupling", "program": "dft", "known_error": "In our tests on 80 compounds of Cu or Ag, HSE06 missed the measured gap by 0.35 eV on average, and was usually too narrow."}, "caution": "The crystal's structure or ground state is in some doubt; see the notes after the results.", "structure": {"cell": {"a": 11.231, "b": 4.118, "c": 11.628}, "sites": [["Sr", "4c", 0.1804, 0.25, 0.0088], ["La", "4c", 0.0114, 0.25, 0.6826], ["Cu", "4c", 0.2549, 0.25, 0.2893], ["S", "4c", 0.1173, 0.25, 0.4415], ["S", "4c", 0.2768, 0.25, 0.6967], ["S", "4c", 0.4476, 0.25, 0.3592]], "relaxed_in": "r²SCAN", "starting_structure": "a calculated one from the Materials Project"}, "values": {"band_gap_eV": 1.97, "gap_type": "direct", "valence_top_at": "Γ", "conduction_bottom_at": "Γ", "least_direct_gap_eV": 1.97, "band_gap_with_spin_orbit_eV": 1.97}, "measured": ["Measured on SrLaCuS3 (alloy, Pnma): band gap 1.86 eV (diffuse reflectance)."], "ground_state": {"method": "r²SCAN", "program": "dft", "energy_above_hull_meV_per_atom": 0, "band_gap_eV": 1.35, "magnetic_order": "none"}, "notes_on_the_results": {"notes": ["Spin–orbit coupling doesn't change the gap in r²SCAN on this structure, and so is taken not to change HSE06's.", "The remaining notes are on the crystal's structure and ground state.", "Learned potentials relaxed some other structures of this formula and put them higher, and DFT didn't calculate them, so one may still be lower."]}, "run_times": {"this_property": ["HSE06 single point (24 atoms, 32 k-points): 35 s on 32 vCPUs (AMD EPYC).", "r²SCAN+SOC single point with band energies (24 atoms, 20 k-points, with a search for the band edges over many further k-points): 43 s on 16 vCPUs (AMD EPYC).", "Together these used 30 vCPU-minutes.", "Of these, the runs added for a study of the band edges with spin–orbit coupling (methods run: r²SCAN+SOC) used 11 vCPU-minutes.", "A calculation may also rest on runs that weren't added for it."]}}